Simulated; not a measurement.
{"formula": "TlMn(SO4)2", "space_group": "P-1", "property": "refractive index and optical absorption", "method": {"name": "r²SCAN+U by independent particles, moved to HSE06's gap, without excitons, local fields, phonons or spin–orbit coupling", "program": "dft", "known_error": "We have no test on magnets, and in our tests on 54 other crystals with direct gaps over 1.2 eV, it missed the refractive index measured below the gap by 3% on average."}, "notes": ["In a magnet one shift for all transitions is crude, and those within an ion's own shell, which colour many such crystals, are missing. If p, d or f levels of Tl form a band edge, spin–orbit coupling mixes them, which can brighten a weak or forbidden transition, though not one that parity forbids, and can shrink the spread between polarisations.", "The onsets share the error of HSE06's gap. In our tests on 44 magnetic insulators of 3d metals, HSE06 missed the measured gap, mostly an edge of absorption, by 0.7 eV on average, and was usually too wide.", "The remaining notes are on the crystal's structure and ground state.", "In our tests on oxides, the gap in r²SCAN with a U missed measured ones by 0.5 eV on average, and was about as often too wide as too narrow.", "r²SCAN+U can choose the wrong magnetic order, or give one to a crystal that really has none."], "values": {"refractive_index_at_long_wavelengths": 1.82, "electronic_permittivity": 3.31, "refractive_index_at_589_nm": 1.89, "refractive_index_at_589_nm_by_polarisation": {"at 48° from b": 1.74, "at 39° from c": 1.94, "at 44° from a": 1.96}, "birefringence_at_long_wavelengths": 0.158, "birefringence_at_589_nm": 0.225, "abbe_number": 12, "onset_of_direct_absorption_at_1_per_μm_eV": 2.85, "onset_above_band_gap_eV": 0.07, "onset_of_direct_absorption_at_10_per_μm_eV": 3.18, "direct_absorption_at_589_nm_per_μm": 0, "efficiency_of_an_ideal_solar_cell_0.5_μm_thick_by_direct_absorption_percent": 6.4}, "structure": {"cell": {"a": 4.719, "b": 4.847, "c": 8.713, "alpha": 76.08, "beta": 74.44, "gamma": 61.67}, "sites": [["Tl", "1a", 0, 0, 0], ["Mn", "1h", 0.5, 0.5, 0.5], ["S", "2i", 0.2223, 0.245, 0.296], ["O", "2i", 0.1026, 0.5027, 0.639], ["O", "2i", 0.2291, 0.9319, 0.3471], ["O", "2i", 0.2835, 0.3174, 0.1215], ["O", "2i", 0.4819, 0.2565, 0.3599]], "relaxed_in": "r²SCAN+U (U = 1.7 eV on Mn)", "starting_structure": "a guess, made by putting other elements into another crystal's structure, and relaxing or resizing it with learned potentials"}, "ground_state": {"method": "r²SCAN+U", "program": "dft", "energy_above_hull_meV_per_atom": 0, "magnetic_order": "antiferromagnetic"}, "notes_on_the_results": {"notes": ["Every transition is moved up by 1.28 eV, which makes the least direct gap 2.77 eV, as in HSE06. That is also its band gap.", "The transition across r²SCAN+U's least direct gap is forbidden or nearly so: its Kane energy 2|p|²/m is under 0.01 eV. No transition at that point up to 3.0 eV higher has a mean Kane energy of 1 eV.", "Some polarisation reaches 1 per μm at 2.80 eV, and at 3.73 eV all of them do, a spread of 0.93 eV. The first polarisation lies at 43° from a and the last at 50° from b, 83° apart.", "Up to 10 eV, the mean ε₂, smoothed by 0.1 eV, has peaks of 1.5 at 3.6 eV, 1.6 at 6.0 eV, 2.8 at 8.0 eV and 2.9 at 9.0 eV.", "Sunlight (AM1.5G) offers 3.3 mA/cm² above the band gap of 2.77 eV, of which a film 500 nm thick on a mirror, with no reflection at its front, absorbs 2.8. With only the radiative loss of a perfect absorber with that gap, a film's efficiency would be 6.4%."]}, "run_times": {"this_property": ["HSE06 single point with band energies (24 atoms, 30 k-points, bands at 8 k-points, spin-polarised): 1.9 min on 16 vCPUs (Intel Xeon).", "r²SCAN+U single point with independent-particle optics (24 atoms, 128 k-points, 170 bands, k·p interpolation between the k-points, spin-polarised): 1.7 min on 16 vCPUs (Intel Xeon).", "r²SCAN+U single point with independent-particle optics (24 atoms, 128 k-points, 1 k-point for the optics, 41 empty bands, spin-polarised): 95 s on 16 vCPUs (Intel Xeon).", "Together these used 83 vCPU-minutes."]}}